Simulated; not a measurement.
{"formula": "BaBPO5", "space_group": "P3_221", "property": "phonon spectrum", "method": {"name": "harmonic phonons by finite displacements in r²SCAN", "program": "The DFT code for the forces and phonopy 4.13 for the interpolation, with our own scripts for the force constants and sums", "known_error": "In our tests of r²SCAN on insulators without moments, the highest optical frequency at Γ, without any longitudinal shift, was typically 1.3% from the measured one (91 crystals) and the entropy at 298 K 1.2% (62), with nine in ten within about 6 and 4%, but one soft polar mode was 30% too low."}, "notes": ["The force constants are from frozen waves at 4 distinct wavevectors, on a superlattice that is at least 13 Å across.", "The LO–TO splitting is from Born charges and ε∞ found by perturbation theory with r²SCAN.", "The optical frequencies at Γ are without the shift of the longitudinal modes.", "The sums over the modes are given whether or not the crystal survives to each temperature, and leave out anharmonicity and thermal expansion.", "An instability between the calculated wavevectors could be missed, as could a weak one to a uniform strain.", "The Debye temperature is that of a Debye spectrum with the same mean frequency, and can lie far from the usual one, which rests on the sound waves.", "The dispersion's lines are in the reciprocal axes of the conventional cell, and run from Γ up to the wave that doubles the primitive cell. A point with * is interpolated, which is least sure for the lowest branches, and can make a real mode imaginary. At ζ = 0 the longitudinal modes have their shift for that direction.", "The remaining notes are on the crystal's structure and ground state.", "The gap in r²SCAN is typically 20 to 30% too narrow, by our tests."], "values": {"has_imaginary_modes": false, "highest_frequency_cm-1": 1249, "optical_frequencies_at_gamma_cm-1": [85, 85, 88, 91, 95, 95, 100, 116, 116, 125, 129, 129, 147, 156, 175, 175, 220, 228, 228, 260, 260, 268, 282, 282, 346, 356, 367, 367, 394, 394, 416, 462, 462, 512, 512, 512, 526, 539, 539, 543, 566, 566, 610, 649, 649, 670, 748, 748, 810, 858, 858, 874, 889, 889, 933, 933, 938, 976, 1018, 1018, 1034, 1093, 1093, 1100, 1159, 1159, 1191, 1193, 1193], "highest_longitudinal_frequency_at_gamma_cm-1": 1249, "frequencies_at_zone_boundary_cm-1": {"M": [50, 68, 69, 75, 78, 91, 99, 105, 107, 109, 119, 121, 125, 127, 135, 151, 158, 170, 182, 217, 221, 229, 256, 256, 281, 282, 282, 343, 357, 357, 363, 388, 394, 428, 456, 461, 508, 513, 515, 539, 540, 542, 545, 563, 567, 604, 653, 653, 671, 749, 753, 809, 863, 866, 871, 887, 890, 940, 949, 975, 978, 1022, 1039, 1044, 1084, 1095, 1120, 1162, 1168, 1181, 1201, 1205], "A": [55, 68, 68, 69, 91, 91, 104, 104, 107, 110, 123, 123, 128, 128, 142, 160, 169, 169, 219, 234, 234, 249, 253, 253, 296, 296, 299, 338, 338, 369, 376, 376, 406, 406, 417, 423, 510, 516, 516, 539, 539, 553, 572, 572, 589, 628, 628, 639, 664, 664, 804, 831, 831, 866, 891, 891, 909, 916, 944, 944, 985, 985, 1073, 1089, 1089, 1101, 1114, 1144, 1144, 1179, 1232, 1232], "L": [69, 77, 79, 85, 85, 95, 96, 103, 112, 112, 114, 129, 129, 144, 147, 152, 168, 182, 223, 225, 227, 239, 251, 261, 296, 298, 299, 340, 343, 359, 375, 376, 400, 402, 420, 421, 508, 517, 519, 541, 543, 549, 570, 571, 586, 617, 623, 641, 663, 664, 813, 833, 836, 866, 881, 884, 917, 928, 941, 953, 978, 986, 1072, 1076, 1086, 1104, 1117, 1146, 1154, 1185, 1211, 1220]}, "dispersion_cm-1": {"(ζ, 0, 0)": {"ζ = 0": [0, 0, 0, 85, 85, 88, 91, 95, 95, 100, 116, 117, 125, 129, 147, 156, 162, 175, 189, 220, 228, 228, 260, 260, 268, 282, 282, 346, 356, 367, 367, 394, 397, 416, 462, 463, 512, 512, 523, 526, 539, 540, 543, 566, 567, 610, 649, 655, 670, 748, 755, 810, 858, 864, 874, 889, 894, 933, 938, 976, 995, 1018, 1034, 1057, 1093, 1100, 1103, 1159, 1164, 1191, 1193, 1214], "ζ = 1/4*": [36, 41, 70, 79, 83, 87, 94, 98, 99, 108, 118, 121, 126, 128, 146, 151, 165, 170, 178, 219, 225, 229, 257, 258, 274, 281, 282, 345, 356, 363, 365, 392, 394, 422, 460, 461, 511, 513, 514, 536, 539, 540, 544, 566, 567, 607, 651, 655, 670, 748, 754, 809, 862, 863, 873, 888, 892, 939, 941, 976, 987, 1020, 1036, 1052, 1089, 1095, 1114, 1161, 1165, 1186, 1197, 1211], "ζ = 1/2": [50, 68, 69, 75, 78, 91, 99, 105, 107, 109, 119, 121, 125, 127, 135, 151, 158, 170, 182, 217, 221, 229, 256, 256, 281, 282, 282, 343, 357, 357, 363, 388, 394, 428, 456, 461, 508, 513, 515, 539, 540, 542, 545, 563, 567, 604, 653, 653, 671, 749, 753, 809, 863, 866, 871, 887, 890, 940, 949, 975, 978, 1022, 1039, 1044, 1084, 1095, 1120, 1162, 1168, 1181, 1201, 1205]}, "(ζ, ζ, 0)": {"ζ = 0": [0, 0, 0, 85, 85, 88, 91, 95, 95, 100, 116, 117, 125, 129, 147, 156, 162, 175, 189, 220, 228, 228, 260, 260, 268, 282, 282, 346, 356, 367, 367, 394, 397, 416, 462, 463, 512, 512, 523, 526, 539, 540, 543, 566, 567, 610, 649, 655, 670, 748, 755, 810, 858, 864, 874, 889, 894, 933, 938, 976, 995, 1018, 1034, 1057, 1093, 1100, 1103, 1159, 1164, 1191, 1193, 1214], "ζ = 1/3*": [40, 68, 68, 71, 84, 84, 98, 99, 99, 110, 120, 120, 127, 133, 133, 152, 165, 165, 184, 218, 224, 224, 258, 258, 283, 283, 283, 343, 359, 359, 359, 390, 390, 430, 458, 458, 509, 509, 514, 540, 540, 544, 544, 564, 564, 603, 653, 653, 671, 751, 751, 809, 865, 865, 872, 889, 889, 941, 963, 963, 976, 1031, 1031, 1038, 1089, 1089, 1127, 1164, 1164, 1180, 1204, 1204], "ζ = 1/2": [50, 68, 69, 75, 78, 91, 99, 105, 107, 109, 119, 121, 125, 127, 135, 151, 158, 170, 182, 217, 221, 229, 256, 256, 281, 282, 282, 343, 357, 357, 363, 388, 394, 428, 456, 461, 508, 513, 515, 539, 540, 542, 545, 563, 567, 604, 653, 653, 671, 749, 753, 809, 863, 866, 871, 887, 890, 940, 949, 975, 978, 1022, 1039, 1044, 1084, 1095, 1120, 1162, 1168, 1181, 1201, 1205]}, "(0, 0, ζ)": {"ζ = 0": [0, 0, 0, 85, 85, 88, 91, 95, 95, 100, 116, 116, 127, 129, 129, 156, 175, 175, 191, 220, 228, 228, 260, 260, 268, 282, 282, 354, 356, 367, 367, 394, 394, 416, 462, 462, 512, 512, 514, 526, 539, 539, 566, 566, 570, 611, 649, 649, 670, 748, 748, 818, 858, 858, 889, 889, 902, 933, 933, 938, 1018, 1018, 1034, 1051, 1093, 1093, 1100, 1159, 1159, 1193, 1193, 1249], "ζ = 1/4*": [33, 36, 74, 79, 85, 88, 95, 99, 100, 101, 112, 114, 135, 136, 153, 165, 166, 176, 204, 223, 228, 233, 251, 259, 271, 285, 293, 343, 359, 363, 369, 389, 402, 408, 441, 445, 511, 513, 518, 528, 547, 548, 551, 582, 583, 601, 642, 657, 669, 687, 790, 821, 844, 866, 888, 898, 898, 925, 938, 943, 994, 1003, 1051, 1077, 1092, 1093, 1114, 1140, 1160, 1181, 1213, 1245], "ζ = 1/2": [55, 68, 68, 69, 91, 91, 104, 104, 107, 110, 123, 123, 128, 128, 142, 160, 169, 169, 219, 234, 234, 249, 253, 253, 296, 296, 299, 338, 338, 369, 376, 376, 406, 406, 417, 423, 510, 516, 516, 539, 539, 553, 572, 572, 589, 628, 628, 639, 664, 664, 804, 831, 831, 866, 891, 891, 909, 916, 944, 944, 985, 985, 1073, 1089, 1089, 1101, 1114, 1144, 1144, 1179, 1232, 1232]}}, "density_of_states": {"bin_width_cm-1": 100, "percent_of_modes": [11, 15, 12, 8, 5, 13, 6, 1, 8, 7, 6, 6, 3]}, "mean_frequency_cm-1": 528, "mean_frequency_by_element_cm-1": {"Ba": 102, "B": 823, "P": 646, "O": 531}, "debye_temperature_of_the_mean_frequency_K": 1014, "widest_gap_cm-1": 44, "branch_groups": [{"branches": 27, "range_cm-1": [0, 302], "kinetic_energy_percent": {"O": 55, "Ba": 33}}, {"branches": 9, "range_cm-1": [334, 463], "kinetic_energy_percent": {"O": 91}}, {"branches": 33, "range_cm-1": [507, 1169], "kinetic_energy_percent": {"O": 62, "B": 24, "P": 14}}, {"branches": 3, "range_cm-1": [1179, 1249], "kinetic_energy_percent": {"O": 54, "P": 42}}], "zero_point_energy_meV_per_atom": 98.3, "vibrational_free_energy_meV_per_atom": {"50 K": 98, "100 K": 96, "200 K": 88, "298 K": 74, "600 K": 1, "1000 K": -145}, "vibrational_entropy_J_per_K_mol_atoms": {"50 K": 1.5, "100 K": 4.8, "200 K": 11.1, "298 K": 16.4, "600 K": 29.3, "1000 K": 40.7}, "isochoric_heat_capacity_J_per_K_mol_atoms": {"50 K": 3.1, "100 K": 6.7, "200 K": 11.7, "298 K": 15.3, "600 K": 21.0, "1000 K": 23.3}, "isochoric_specific_heat_at_298_K_J_per_g_K": 0.472, "mean_on_site_force_constant_N_per_m": {"Ba": 101, "B": 479, "P": 1035, "O": 370}, "rms_displacement_along_one_axis_at_298_K_Å": {"Ba": 0.085, "B": 0.077, "P": 0.074, "O": 0.099}, "rms_displacement_along_one_axis_at_0_K_Å": {"Ba": 0.037, "B": 0.051, "P": 0.041, "O": 0.059}, "rms_displacement_by_axis_at_298_K_Å": {"Ba": {"c": 0.081, "perpendicular to c": 0.087}, "B": {"c": 0.07, "perpendicular to c": 0.081}, "P": {"c": 0.068, "perpendicular to c": 0.077}, "O": {"c": 0.091, "perpendicular to c": 0.103}}}, "structure": {"cell": {"a": 7.136, "c": 6.996}, "sites": [["Ba", "3a", 0.3939, 0, "2/3"], ["B", "3a", 0.9069, 0, "2/3"], ["P", "3b", 0.3891, 0, "1/6"], ["O", "3b", 0.9596, 0, "1/6"], ["O", "6c", 0.1391, 0.3216, 0.9633], ["O", "6c", 0.1433, 0.5702, 0.7006]], "relaxed_in": "r²SCAN", "starting_structure": "a measured one from the Crystallography Open Database"}, "ground_state": {"method": "r²SCAN", "program": "dft", "energy_above_hull_meV_per_atom": 0, "magnetic_order": "none"}, "notes_on_the_results": {"notes": ["The zone's boundary is listed only where a wave doubles the cell. The softest mode there has 51% of its kinetic energy on Ba and 35% on O, and moves the atoms mostly along c. O moves furthest."]}, "run_times": {"this_property": ["r²SCAN single point (24 atoms, 48 k-points): 18 s on 4 vCPUs (AMD EPYC).", "r²SCAN single point, 115 runs: from 8 s (24 atoms, 48 k-points) to 30 s (48 atoms, 24 k-points) on 16 vCPUs, summing to 38 min.", "r²SCAN DFPT permittivity and Born charges with their ground state (24 atoms, 48 k-points, further k-points of its own for the field's response): 18 s on 16 vCPUs (AMD EPYC).", "phonopy, phonon spectrum and thermal properties from given force constants (24 atoms): 9 s on 4 vCPUs (AMD EPYC).", "phonopy, phonon density of states from given force constants (24 atoms): 4 s on 4 vCPUs (AMD EPYC).", "phonopy, phonon dispersion from given force constants (24 atoms): 2 s on 4 vCPUs (AMD EPYC).", "Together these used 10 vCPU-hours."]}}